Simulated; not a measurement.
{"formula": "RbNaLi6Si2O8", "space_group": "C2/m", "property": "surface energy and band edges", "of": {"face": "(0 0 1)", "termination": "Rb, with 2 O at 0.61 Å beneath it as cut"}, "method": {"name": "r²SCAN on a slab, with HSE06 for the band edges that are marked so", "program": "dft", "known_error": "In our tests on ten faces, ionisation energies were on average 0.4 eV off in HSE06 and 0.8 in r²SCAN, and up to 1.1 and 1.7 too low (MgO), and seven faces' affinities 0.3 and 0.4 eV off on average, and up to 0.9 and 1.2; the surface energy is untested."}, "notes": ["The cut breaks 16.3 Rb–O (2.99 to 3.04 Å) and 8.1 Li–O (1.91 Å) bonds per nm², for the two new faces together.", "The slab is bare and stoichiometric. A learned potential (PET-OMat) chose its cut and starting positions, from which r²SCAN relaxed it, with its middle held. A reconstruction may have been missed.", "The remaining notes are on the crystal's structure and ground state.", "The gap in r²SCAN is typically 20 to 30% too narrow, by our tests."], "values": {"surface_energy_J_per_m2": 0.63, "ionisation_energy_eV": 4.15, "electron_affinity_eV": -1.47, "ionisation_energy_hse06_eV": 4.92, "electron_affinity_hse06_eV": -1.71, "tensile_surface_stress_averaged_over_directions_N_per_m": 0.2, "outer_atoms_move_out_from_slab_middle_A": {"Rb": -0.09}}, "structure": {"cell": {"a": 15.65, "b": 6.291, "c": 7.775, "beta": 90.53}, "sites": [["Rb", "4i", 0.2447, 0, 0.4693], ["Na", "4g", 0, 0.252, 0], ["Li", "4i", 0.0671, 0, 0.2839], ["Li", "4i", 0.3587, 0, 0.1345], ["Li", "8j", 0.0715, 0.2534, 0.6276], ["Li", "8j", 0.1866, 0.2574, 0.1385], ["Si", "4i", 0.1461, 0, 0.8599], ["Si", "4i", 0.4293, 0, 0.7081], ["O", "4i", 0.0522, 0, 0.7633], ["O", "4i", 0.1313, 0, 0.0683], ["O", "4i", 0.3839, 0, 0.8979], ["O", "4i", 0.4674, 0, 0.2576], ["O", "8j", 0.1004, 0.281, 0.3902], ["O", "8j", 0.1948, 0.219, 0.8018]], "relaxed_in": "r²SCAN", "starting_structure": "a calculated one from the Materials Project", "slab": {"atoms": 108, "thickness_A": 23.3, "surface_cell": {"a": 6.29, "b": 8.43, "gamma": 68.1}}}, "ground_state": {"method": "r²SCAN", "program": "dft", "energy_above_hull_meV_per_atom": 0, "magnetic_order": "none"}, "notes_on_the_results": {"notes": ["The slab's lowest empty level lies 1.9 eV below the crystal's conduction band. It isn't counted as a state of the face, since it is bound by under 0.7 eV, if at all, and so probably spreads into the vacuum."]}, "run_times": {"this_property": ["The learned potential PET-OMat, first guess at the structure, which DFT may not use (36 atoms): 9 s on 4 vCPUs (AMD EPYC).", "The learned potential PET-OMat, screening and relaxations of candidate slabs, 6 runs: from 12 s (at most 128 atoms) to 26 min (at most 128 atoms, 14 faces) on 16 vCPUs, summing to 66 min.", "r²SCAN relaxation in a fixed cell, 6 runs (cell with vacuum): from 19 s (72 atoms, 9 k-points, 6 steps) to 3.2 min (288 atoms, 3 k-points, 8 steps) on 16 vCPUs (AMD EPYC), summing to 8.0 min.", "r²SCAN single point, 12 runs: from 7 s (36 atoms, 48 k-points) to 2.8 min (288 atoms, 4 k-points, cell with vacuum) on 16 vCPUs (AMD EPYC), summing to 7.4 min.", "r²SCAN single point with band energies, 3 runs (cell with vacuum): from 51 s (108 atoms, 16 k-points, bands at 13 k-points) to 4.1 min (288 atoms, 4 k-points, bands at 9 k-points) on 16 vCPUs (AMD EPYC), summing to 5.8 min.", "r²SCAN single point with band energies, 2 runs (36 atoms, bands at 1 k-point): 13 s (18 k-points) and 17 s (30 k-points) on 4 vCPUs (AMD EPYC).", "HSE06 single point with band energies (36 atoms, 18 k-points, bands at 2 k-points): 21 s on 16 vCPUs (AMD EPYC).", "HSE06 single point, 3 runs (cell with vacuum): from 29 s (72 atoms, 4 k-points) to 3.7 min (180 atoms, 2 k-points) on 16 vCPUs (AMD EPYC), summing to 4.7 min.", "Together these used 25 vCPU-hours.", "These runs were for 3 cuts of its faces together."]}}